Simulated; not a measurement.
{"formula": "Sc2Zn16Al", "space_group": "R3m", "property": "orbital make-up of the electronic states", "method": {"name": "r²SCAN, with Löwdin's projections of the states", "program": "our DFT code", "known_error": "In our tests on 61 crystals, our DFT code and VASP agreed within 0.05 eV on a centre and 1 point on a share nine times in ten, but another choice of orbitals often changes a share by 10 to 60% of itself, and typically moves a centre by 0.1 eV, or by 0.3 for an early metal's d and 0.7 for a metal's p."}, "notes": ["Our DFT code projects the states on free atoms' orbitals, made orthogonal by Löwdin's method, and our own script averages over energy, so counts and shares are approximate.", "A shell's centre is the mean energy of the middle 80% of its filled states, over all its element's atoms, and its marks are the means around their 10% and 90% points. Its count includes its share of the bonds, so a formally empty shell has one too.", "In our tests against measurement (in arXiv:1505.05245 and arXiv:2007.11150), r²SCAN put the d states of Zn and Cd 1.6 to 3.2 eV too high.", "Energies are from the Fermi level, and states are counted down to −17 eV. A shell may have gaps between its marks, so its centre is a mean and needn't be a level. Weight in a distant band can pull a mark far out, and the centre too.", "Densities of states are of both spins, and are converged to about 5%, except beside narrow peaks and in dips. Those at the Fermi level are averaged over about 0.1 eV, so beside a steep edge they take in its tail.", "The d shell of Sc is wide enough to take in part of the neighbours' states, so its weight in the filled states and at the Fermi level can be too high."], "caution": "Some of these results are doubtful; see the notes after them.", "structure": {"cell": {"a": 8.756, "c": 12.855}, "sites": [["Sc", "3a", 0, 0, 0], ["Sc", "3a", 0, 0, 0.3345], ["Zn", "3a", 0, 0, 0.5646], ["Zn", "9b", 0.1608, 0.8392, 0.1539], ["Zn", "9b", 0.1653, 0.8347, 0.501], ["Zn", "9b", 0.1719, 0.8281, 0.8487], ["Zn", "18c", -0.0001, 0.3037, 0.6676], ["Al", "3a", 0, 0, 0.7651]], "relaxed_in": "r²SCAN", "starting_structure": "a calculated one from the Alexandria database"}, "values": {"filled_shells": {"Sc 3d": {"electrons_per_atom": 2.4, "centre_eV": -1.7, "lower_mark_eV": -5.7, "upper_mark_eV": -0.3}, "Zn 3d": {"electrons_per_atom": 10.0, "centre_eV": -8.01, "lower_mark_eV": -8.8, "upper_mark_eV": -7.4}, "Al 3p": {"electrons_per_atom": 3.6, "centre_eV": -3.92, "lower_mark_eV": -8.8, "upper_mark_eV": -0.9}}, "states_at_the_fermi_level_per_eV_per_atom": 0.2, "mean_states_per_eV_per_atom_in_ranges_from_the_fermi_level": {"−1.5 to 0 eV": 0.29, "−0.3 to 0 eV": 0.2, "0 to 0.3 eV": 0.21, "0 to 1.5 eV": 0.32}, "shares_at_the_fermi_level_percent": {"Sc 3d": 36, "Al 3p": 5, "Zn 3d": 2, "the rest": 57}, "states_at_the_fermi_level_per_eV_per_atom_of_its_element": {"Sc 3d": 0.66, "Zn 3d": 0.005, "Al 3p": 0.18}}, "ground_state": {"method": "r²SCAN", "program": "our DFT code", "energy_above_hull_meV_per_atom": 1, "magnetic_order": "none"}, "notes_on_the_results": {"notes": ["Within 1.5 eV of the Fermi level the density of states, per eV and atom and averaged over about 0.1 eV, is highest (0.61) at the upper end of that range. Within 1.5 eV of the Fermi level it is lowest (0.19) at −0.05 eV.", "The rest of the states lies in shells that aren't named, such as most elements' outer s, or in no orbital, as between the atoms. At the Fermi level it is so large that the named shells are a poor description. Most metals' empty p shells aren't projected on, so their neighbours' counts and shares take in part of that weight."]}, "run_times": {"this_property": ["Our DFT code, r²SCAN single point with density of states (19 atoms, 6×6×6 k-mesh, 10×10×10 k-mesh for the density of states): 65 s on 16 vCPUs (AMD EPYC)."]}}